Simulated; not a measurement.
{"formula": "Ba2CuCr2F14", "space_group": "C2/c", "property": "relaxed structure and formation energy", "method": {"name": "r²SCAN+U (U = 1 eV on Cr)", "program": "dft", "known_error": "On oxides and halides with a U in our tests, it missed measured formation enthalpies by 0.03 eV per atom and volumes by 1% on average. Its competing phases and elements may have used any of our builds. Put on one zero, their energies agreed within 0.13 meV per atom in nine of ten, but about one magnetic run in fifty ended in another state."}, "notes": ["The hull is built from a list of measured and predicted phases of these elements, in the same method. Most of those were relaxed by a learned potential and then loosely by DFT, which in a few left the potential's cell as it was.", "The energies of the metals with a U, and of O₂, F₂ and Cl₂, each have a shift that is fitted to measured formation enthalpies.", "In our tests on fluorides of Cr and Co, the method favoured the metal's higher valence by about 0.2 eV per metal atom, which bears on the energy above the hull.", "A label such as F1 counts that element's sites, in the structure's order.", "The formation energy is relative to bcc Ba, fcc Cu, Cr's fitted energy and F₂'s fitted energy.", "Our list of phases has no other structure of this formula, so none was compared.", "r²SCAN+U can choose the wrong magnetic order, or give one to a crystal that really has none."], "caution": "Some of these results are doubtful; see the notes after them.", "structure": {"cell": {"a": 13.954, "b": 5.148, "c": 14.953, "beta": 91.46}, "sites": [["Ba", "8f", 0.1801, 0.4573, 0.1224], ["Cu", "4a", 0, 0, 0], ["Cr", "8f", 0.1218, 0.4919, 0.3769], ["F", "8f", 0.0034, 0.4476, 0.8383], ["F", "8f", 0.0667, 0.0498, 0.106], ["F", "8f", 0.0753, 0.3176, 0.4801], ["F", "8f", 0.1434, 0.2036, 0.3152], ["F", "8f", 0.1227, 0.2105, 0.9461], ["F", "8f", 0.1789, 0.3232, 0.7853], ["F", "8f", 0.2431, 0.45, 0.4303]], "relaxed_in": "r²SCAN+U (U = 1 eV on Cr)", "before_relaxation": {"source": "a calculated one from the Materials Project", "space_group": "C2/c", "cell": {"a": 14.268, "b": 5.38, "c": 15.085, "beta": 91.01}, "sites": [["Ba", "8f", 0.1785, 0.4306, 0.127], ["Cu", "4a", 0, 0, 0], ["Cr", "8f", 0.1227, 0.4764, 0.3741], ["F", "8f", 0.0034, 0.435, 0.8482], ["F", "8f", 0.0646, 0.0589, 0.1051], ["F", "8f", 0.0847, 0.2896, 0.4764], ["F", "8f", 0.126, 0.2169, 0.2968], ["F", "8f", 0.1393, 0.2492, 0.9514], ["F", "8f", 0.1735, 0.3196, 0.7836], ["F", "8f", 0.2459, 0.3981, 0.4105]]}}, "values": {"formation_energy_eV_per_atom": -3.069, "energy_above_hull_meV_per_atom": 41, "band_gap_eV": 0.4, "gap_is_direct": false, "least_direct_gap_eV": 0.43, "density_g_per_cm3": 4.38, "volume_Å3_per_atom": 14.13, "magnetic_order": "ferrimagnetic", "kind_of_order_is_decided_in_this_method": false, "net_moment_μB_per_formula_unit": 3.0, "dimensions_of_bonding": 3, "is_polar": false, "nearest_neighbours_Å": {"Cr–F": 1.76, "Cu–F": 1.84, "Ba–F": 2.64}, "neighbours": {"Ba": "12 F at 2.64 to 3.22 Å [1 more F at 3.44 Å]", "Cu": "6 F (2 at 1.84, 2 at 1.97 and 2 at 2.20 Å) [CuF₆ octahedron, uneven bonds, angles 82 to 98°]", "Cr": "6 F at 1.76 to 1.91 Å [CrF₆ octahedron, angles 82 to 99°]", "F1": "1 Cr at 1.76 Å and 1 Ba at 2.69 Å", "F2": "1 Cu at 1.84 Å and 1 Ba at 2.64 Å", "F3": "1 Cr at 1.91 Å, 1 Cu at 1.97 Å (Cr–F–Cu 135°) and 1 Ba at 2.80 Å", "F4": "1 Cr at 1.78 Å and 2 Ba at 2.90 and 3.22 Å", "F5": "1 Cr at 1.85 Å, 1 Cu at 2.20 Å (Cr–F–Cu 128°) and 2 Ba at 3.02 and 3.08 Å", "F6": "1 Cr at 1.86 Å and 2 Ba at 2.69 and 2.78 Å", "F7": "1 Cr at 1.87 Å and 3 Ba (1 at 2.87, 1 at 2.94 and 1 at 3.06 Å)"}, "shortest_distances_of_other_pairs_Å": {"Cu–Cr": 3.58, "Ba–Cr": 3.66, "Ba–Cu": 3.87}, "lowest_mixture_of_other_formulas": [{"formula": "BaCrF6", "space_group": "C2/m", "share_of_atoms": 0.842, "formation_energy_eV_per_atom": -3.347, "structure_is_from": "the Materials Project"}, {"formula": "CuF2", "space_group": "P2_1/c", "share_of_atoms": 0.158, "formation_energy_eV_per_atom": -1.847, "structure_is_from": "the Materials Project"}], "energy_above_that_mixture_meV_per_atom": 41}, "notes_on_the_results": {"notes": ["DFT reaches this structure both by itself and after a learned potential has taken the relaxation's first steps. No distortion of lower symmetry was looked for, except any that an order of spins or orbitals brings, so the crystal may be unstable against one.", "The crystal's relaxation moved far from the starting structure.", "Through its 12 F, Ba shares faces with 1 Ba and 2 Cr, edges with 3 Ba, 1 Cu and 2 Cr, and corners with 2 Ba, 2 Cu and 1 Cr. Through its 6 F, Cu shares edges with 2 Ba, and corners with 4 Ba and 4 Cr. Through its 6 F, Cr shares faces with 2 Ba, edges with 2 Ba, and corners with 1 Ba and 2 Cu.", "The magnetic order is undecided, since the lowest states are too close to rank with confidence.", "Occupations of the d shells' natural orbitals, out of 1 for each spin, with U = 1 eV on Cr: Cr, majority 0.97, 0.96, 0.39, 0.35, 0.29 and minority 0.29, 0.26, 0.18, 0.14, 0.13.", "The electrons with a U may settle in several states, and this is the lowest that a search found in this cell.", "The band gap is indirect, from Γ to a point near k = (1, 0.29, 0). Both edges of the gap belong to the majority spin. The least direct gap within one spin lies at a point near k = (1, 0.2, 0). Here k is in the reciprocal axes of the conventional cell.", "The crystal has moments on Cu, which has no U, and in our tests on such compounds the gap in r²SCAN+U was typically a third of HSE06's."]}, "run_times": {"relaxation_and_ground_state": ["The learned potential PET-OMat, first guess at the structure, which DFT may not use (38 atoms): 12 s on 4 vCPUs (AMD EPYC).", "r²SCAN+U single point, 7 runs (38 atoms, spin-polarised): from 17 s (24 k-points) to 94 s (96 k-points) on 16 vCPUs, summing to 5.2 min.", "r²SCAN+U single point, 2 runs (38 atoms, 80 k-points, spin-polarised): 4 to 5 s each on one H100 GPU.", "r²SCAN+U single point, 5 runs (38 atoms, 12 k-points, spin-polarised, light settings): 23 to 49 s each on 4 vCPUs, summing to 3.0 min.", "r²SCAN+U search for the lowest filling of the orbitals, 2 runs (38 atoms, 5 k-points, spin-polarised, light settings): 21 to 75 s each on one H100 GPU.", "r²SCAN+U search for the lowest filling of the orbitals (38 atoms, 9 k-points, spin-polarised, light settings): 98 s on 4 vCPUs (Intel Xeon Platinum 8375C).", "r²SCAN+U relaxation, 2 runs (38 atoms, 40 k-points, spin-polarised): 7 s (7 steps) and 7 s (8 steps) on one H100 GPU.", "r²SCAN+U relaxation, 2 runs (38 atoms, spin-polarised): 51 s (24 k-points, 8 steps) and 2.4 min (40 k-points, 7 steps) on 16 vCPUs.", "r²SCAN+U single point, 29 runs (light settings): from 12 s (38 atoms, 40 k-points) to 84 s (38 atoms, 40 k-points, spin-polarised) on 16 vCPUs (AMD EPYC), summing to 21 min.", "r²SCAN+U single point with band energies (38 atoms, 80 k-points, bands at 99 k-points, spin-polarised): 1.8 min on 16 vCPUs (AMD EPYC).", "r²SCAN+U single point with band energies (38 atoms, 80 k-points, bands at 23 k-points, spin-polarised): 5 s on one H100 GPU.", "Together these used 8.6 vCPU-hours and 2.1 min of an H100."]}}